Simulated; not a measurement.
{"material": "Mo(110) on Si-ended La₂SiO₅(010) (X1 oxyorthosilicate structure)", "family": "metal films on oxides and halides", "design": {"metal": "Mo(110)", "substrate": "La2SiO5(010):Si"}, "interface": "Mo(110) on Si-ended La₂SiO₅(010) (X1 oxyorthosilicate structure)", "metal_structure": "bcc", "model": "A clean film on a clean face, at 0 K. It is strained to a common cell with at least six of its atoms to a layer, and never to a smaller one or a multiple of that, even where the two lattices match, so it usually meets the face at many different sites. The work of adhesion is the work to part them, or twice the metal's surface energy if that is less. The contact angle follows from it by the Young–Dupré equation.", "method": "r²SCAN+rVV10 with PAW at 450 eV, in the DFT code. The learned potential PET-MAD searched for the face's reconstruction and the film's placing, and DFT relaxed the lowest that it found, with the ceramic's lower half held and the film's outer layers rigid. There is no dipole correction. Each material's crystal and surface energy, and an insulator's band edges, were calculated once beforehand, and aren't among this design's timed runs.", "check_against_measurements": {"summary": "The work of adhesion was compared with published wetting, mostly read at second hand (Harding 1970, Ogino 1973, Li 1992, Gladkikh 2015, and others). Nearly all is of liquid drops, whose works were divided by 0.78, the median ratio of the liquids' measured tensions to the calculated surface energies. On 46 pairs, changes were 0.73 J/m² off, against 0.84 for predicting none, but changes of substrate alone were no better than predicting none, and Fe, Co and Ni on silica came out about 1 J/m² too low. So the least change is supported only for a change of metal. A single contact angle, fitted to all pairs, does better, at 0.60. Pairs that reacted in the laboratory were left out, though some are allowed here, such as Ti on MgO. The angle was not scored, and the height and the barrier are unchecked. Three pairs that were found later, on Y₂O₃ and BaTiO₃, were missed by 0.4 to 0.6 J/m², and leave those figures nearly as they are. Only 16 of the listed crystals were compared, so the rest are unchecked, as are films of Sb, Bi and compounds.", "properties": {"work of adhesion": {"bar": "missed, with an error in a change of 0.73 J/m² where at most 0.45 was allowed, and 73% of signs right where 80% were needed", "least_change_taken_as_resolved": "0.8 J/m²"}}, "failed": {"a work of adhesion's change between two substrates": "an error in a change of 0.68 J/m², against a bar of 0.45 and 0.60 for predicting no change"}}, "warnings": ["This face's ending names its highest atoms, or an ionic crystal's highest cation, which needn't make up its whole outer plane."], "work_of_adhesion_J_per_m2": 1.35, "work_to_part_J_per_m2": 1.35, "work_to_part_before_sides_relax_J_per_m2": 1.82, "work_to_part_by_PET_MAD_J_per_m2": 0.84, "given_back_as_sides_relax_J_per_m2": {"film": 0.13, "ceramic": 0.35}, "contact_angle_degrees": 127, "metal_surface_energy_J_per_m2": 3.37, "ceramic_surface_energy_mean_of_both_faces_J_per_m2": 1.41, "first_layer_above_highest_ceramic_atom_angstrom": 1.91, "first_layer_to_nearest_ceramic_atom": {"Mo–La": {"least_angstrom": 3.05, "mean_angstrom": 3.8, "film_atoms": 9, "film_atoms_near_the_least": 1, "near_means_within_angstrom": 0.35}, "Mo–O": {"least_angstrom": 2.19, "mean_angstrom": 2.82, "film_atoms": 9, "film_atoms_near_the_least": 5, "near_means_within_angstrom": 0.35}, "Mo–Si": {"least_angstrom": 3.15, "mean_angstrom": 3.79, "film_atoms": 9, "film_atoms_near_the_least": 5, "near_means_within_angstrom": 0.35}}, "in_the_top_angstrom_of_a_cell_of_the_bare_face": "4 O and 1 Si", "area_angstrom2": 61.9, "film_principal_strains": [0.0457, -0.0584], "angle_as_laid_between_film_shortest_in_plane_bond_and_face_shortest_repeat_degrees": 20.1, "k_mesh": [4, 3, 1], "electron_barrier_with_HSE06_edges_eV": 1.87, "ceramic_HSE06_gap_on_its_mesh_eV": 6.28, "barrier_range_over_the_middle_atoms_eV": 1.0, "barrier_definition": "The bulk's HSE06 conduction edge, lined up on the electrostatic potential at the slab's middle atoms, less the slab's r²SCAN+rVV10 Fermi level. The range is the span of those atoms' line-ups. That span is between single sites of a thin, relaxed slab, and isn't the mean's error. In 173 test designs the innermost atoms alone moved the mean by at most about 0.25 eV.", "bulk_HSE06_and_r2SCAN_edges_seconds_on_16_CPUs": 377, "crystals": ["La₂SiO₅ is indexed in P21/c, with a = 9.288 Å, b = 7.463 Å, c = 7.031 Å, β = 108.5°, as DFT relaxed it. It started from the Materials Project's entry mp-5152, which PET-MAD relaxed first."], "structure_relaxed_by_PET_MAD": {"cell_angstrom": [[7.031, 0.0, 0.0], [-2.953, 8.806, 0.0], [0.0, 0.0, 33.808]], "elements": ["La", "O", "O", "La", "O", "O", "La", "O", "O", "La", "Si", "O", "O", "O", "O", "Si", "La", "O", "O", "La", "O", "O", "La", "O", "O", "La", "Si", "O", "O", "O", "O", "Si", "La", "O", "O", "La", "O", "O", "La", "O", "O", "La", "Si", "O", "O", "O", "O", "Si", "La", "O", "O", "La", "O", "O", "La", "O", "O", "La", "Si", "O", "O", "O", "O", "Si", "Mo", "Mo", "Mo", "Mo", "Mo", "Mo", "Mo", "Mo", "Mo", "Mo", "Mo", "Mo", "Mo", "Mo", "Mo", "Mo", "Mo", "Mo", "Mo", "Mo", "Mo", "Mo", "Mo", "Mo", "Mo", "Mo", "Mo", "Mo", "Mo", "Mo", "Mo", "Mo", "Mo", "Mo", "Mo", "Mo"], "positions_angstrom": [[0.23, 4.058, 5.5], [2.552, 3.244, 5.532], [-1.67, 5.214, 5.526], [2.354, 1.111, 5.811], [1.194, 8.275, 6.487], [0.144, 1.628, 5.527], [5.957, 1.136, 7.429], [1.504, 5.578, 7.096], [-0.82, 3.433, 7.473], [3.935, 4.529, 7.015], [1.456, 7.134, 7.601], [3.751, 1.999, 7.805], [1.385, 1.006, 8.055], [2.86, 7.541, 8.376], [0.318, 7.122, 8.813], [2.566, 1.809, 8.922], [0.106, 4.657, 9.191], [4.874, 5.478, 9.228], [2.184, 3.332, 9.354], [-1.948, 7.829, 9.542], [6.316, 0.836, 10.131], [2.873, 0.88, 10.206], [1.556, 7.848, 10.911], [-1.085, 3.371, 11.02], [1.389, 5.478, 11.103], [3.622, 4.504, 10.999], [6.129, 1.794, 11.424], [3.756, 7.014, 11.508], [-0.803, 7.628, 11.762], [4.873, 1.211, 12.289], [0.327, 1.808, 12.521], [-2.058, 7.032, 12.609], [0.482, 4.361, 12.976], [2.733, 3.393, 13.017], [5.164, 5.504, 13.121], [2.548, 1.009, 13.063], [1.056, 7.876, 13.895], [-2.364, 8.026, 13.832], [6.09, 1.169, 14.683], [1.85, 5.493, 14.877], [-0.749, 3.502, 14.782], [3.982, 4.143, 14.891], [1.501, 7.062, 15.203], [3.873, 1.679, 15.466], [1.408, 1.183, 15.36], [2.697, 7.858, 15.995], [0.336, 6.946, 16.365], [2.533, 1.688, 16.405], [0.347, 4.472, 16.913], [4.974, 5.215, 16.824], [2.486, 3.198, 16.975], [-1.927, 7.448, 16.127], [-0.438, 2.118, 17.264], [2.446, 0.569, 17.642], [1.78, 7.926, 18.467], [-0.553, 3.812, 19.257], [2.008, 5.691, 18.29], [3.824, 4.48, 18.792], [-0.613, 2.232, 18.853], [4.325, 8.001, 18.269], [-0.475, 7.984, 19.754], [4.984, 1.627, 19.306], [0.747, 1.444, 19.529], [1.428, 0.075, 18.91], [2.916, 7.728, 21.743], [7.314, 8.711, 21.667], [4.498, 9.761, 21.727], [1.812, 10.631, 21.438], [6.276, 11.666, 21.717], [3.54, 12.735, 21.475], [0.936, 13.643, 21.792], [5.29, 14.568, 21.67], [5.494, 6.822, 21.594], [3.363, 6.309, 23.854], [7.714, 7.282, 23.821], [5.08, 8.26, 23.825], [2.367, 9.249, 23.827], [6.749, 10.225, 23.812], [4.009, 11.204, 23.788], [1.424, 12.166, 23.827], [5.707, 13.146, 23.804], [3.092, 14.141, 23.809], [2.868, 7.768, 26.086], [7.228, 8.747, 26.086], [4.556, 9.725, 26.086], [1.884, 10.704, 26.086], [6.243, 11.682, 26.086], [3.571, 12.661, 26.086], [0.9, 13.639, 26.086], [5.259, 14.618, 26.086], [5.54, 6.79, 26.086], [3.36, 6.301, 28.308], [7.72, 7.279, 28.308], [5.048, 8.258, 28.308], [2.376, 9.236, 28.308], [6.735, 10.214, 28.308], [4.064, 11.193, 28.308], [1.392, 12.171, 28.308], [5.751, 13.15, 28.308], [3.079, 14.128, 28.308]]}, "structure_relaxed_by_DFT": {"cell_angstrom": [[7.031, 0.0, 0.0], [-2.953, 8.806, 0.0], [0.0, 0.0, 33.808]], "elements": ["La", "O", "O", "La", "O", "O", "La", "O", "O", "La", "Si", "O", "O", "O", "O", "Si", "La", "O", "O", "La", "O", "O", "La", "O", "O", "La", "Si", "O", "O", "O", "O", "Si", "La", "O", "O", "La", "O", "O", "La", "O", "O", "La", "Si", "O", "O", "O", "O", "Si", "La", "O", "O", "La", "O", "O", "La", "O", "O", "La", "Si", "O", "O", "O", "O", "Si", "Mo", "Mo", "Mo", "Mo", "Mo", "Mo", "Mo", "Mo", "Mo", "Mo", "Mo", "Mo", "Mo", "Mo", "Mo", "Mo", "Mo", "Mo", "Mo", "Mo", "Mo", "Mo", "Mo", "Mo", "Mo", "Mo", "Mo", "Mo", "Mo", "Mo", "Mo", "Mo", "Mo", "Mo", "Mo", "Mo"], "positions_angstrom": [[0.23, 4.058, 5.5], [2.552, 3.244, 5.532], [-1.67, 5.214, 5.526], [2.354, 1.111, 5.811], [1.194, 8.275, 6.487], [0.144, 1.628, 5.527], [5.957, 1.136, 7.429], [1.504, 5.578, 7.096], [-0.82, 3.433, 7.473], [3.935, 4.529, 7.015], [1.456, 7.134, 7.601], [3.751, 1.999, 7.805], [1.385, 1.006, 8.055], [2.86, 7.541, 8.376], [0.318, 7.122, 8.813], [2.566, 1.809, 8.922], [0.106, 4.657, 9.191], [4.874, 5.478, 9.228], [2.184, 3.332, 9.354], [-1.948, 7.829, 9.542], [6.316, 0.836, 10.131], [2.873, 0.88, 10.206], [1.556, 7.848, 10.911], [-1.085, 3.371, 11.02], [1.389, 5.478, 11.103], [3.622, 4.504, 10.999], [6.129, 1.794, 11.424], [3.756, 7.014, 11.508], [-0.803, 7.628, 11.762], [4.873, 1.211, 12.289], [0.327, 1.808, 12.521], [-2.058, 7.032, 12.609], [0.477, 4.349, 12.977], [2.738, 3.389, 12.974], [5.162, 5.503, 13.124], [2.547, 0.999, 13.071], [1.092, 7.859, 13.835], [-2.347, 8.034, 13.827], [6.092, 1.148, 14.686], [1.858, 5.462, 14.827], [-0.754, 3.494, 14.76], [3.98, 4.13, 14.885], [1.509, 7.035, 15.154], [3.863, 1.662, 15.414], [1.404, 1.153, 15.334], [2.701, 7.822, 15.961], [0.325, 6.911, 16.292], [2.536, 1.652, 16.372], [0.334, 4.46, 16.916], [4.977, 5.192, 16.787], [2.47, 3.163, 16.935], [-1.922, 7.418, 16.108], [-0.473, 2.082, 17.203], [2.474, 0.54, 17.609], [1.81, 7.856, 18.474], [-0.537, 3.77, 19.214], [1.993, 5.643, 18.236], [3.806, 4.379, 18.742], [-0.626, 2.195, 18.795], [4.33, 7.995, 18.225], [-0.486, 8.001, 19.746], [4.982, 1.611, 19.298], [0.732, 1.422, 19.474], [1.432, 0.068, 18.865], [2.916, 7.736, 21.736], [7.3, 8.747, 21.687], [4.503, 9.798, 21.707], [1.798, 10.661, 21.467], [6.276, 11.726, 21.742], [3.511, 12.726, 21.506], [0.93, 13.709, 21.743], [5.285, 14.597, 21.695], [5.511, 6.864, 21.589], [3.373, 6.329, 23.867], [7.71, 7.304, 23.834], [5.069, 8.286, 23.843], [2.369, 9.27, 23.84], [6.735, 10.253, 23.842], [4.013, 11.23, 23.81], [1.413, 12.185, 23.843], [5.711, 13.172, 23.837], [3.072, 14.165, 23.829], [2.863, 7.798, 26.074], [7.223, 8.777, 26.074], [4.551, 9.755, 26.074], [1.879, 10.734, 26.074], [6.239, 11.712, 26.074], [3.567, 12.69, 26.074], [0.895, 13.669, 26.074], [5.254, 14.647, 26.074], [5.535, 6.82, 26.074], [3.355, 6.33, 28.296], [7.715, 7.309, 28.296], [5.043, 8.287, 28.296], [2.371, 9.266, 28.296], [6.731, 10.244, 28.296], [4.059, 11.223, 28.296], [1.387, 12.201, 28.296], [5.746, 13.18, 28.296], [3.075, 14.158, 28.296]]}, "run_times": ["search of a film's placings with PET-MAD (100 atoms): 78 s on 16 vCPUs (AMD EPYC).", "r²SCAN+rVV10 relaxation of a slab, 5 runs (36 to 100 atoms): 95 to 389 s each on 16 vCPUs (Intel Xeon).", "r²SCAN+rVV10 levels of a slab (100 atoms): 141 s on 16 vCPUs (Intel Xeon)."]}